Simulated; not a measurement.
{"formula": "PtPb", "space_group": "P6_3/mmc", "property": "relaxed structure and ground state", "method": {"name": "AM05", "program": "VASP 6.6.1", "in_general": "The crystal is relaxed with density functional theory in VASP, a plane-wave PAW code, using AM05, a GGA functional, with spin. DFT starts from a learned potential's guess (PET-MAD or PET-OMat) where that lies near the starting structure, and from the starting structure too where the guess goes far. A few collinear magnetic orders are tried wherever a moment survives, and the relaxation keeps the starting symmetry unless such an order lowers it. All this is at 0 K, for perfectly ordered crystals, without zero-point energy, spin–orbit coupling, a Hubbard U or long-range dispersion forces. VASP gives the energies, forces and stresses, and our own optimiser moves the atoms and the cell, with the stress corrected for the finite cutoff."}, "structure": {"cell": {"a": 4.3, "c": 5.467}, "sites": [["Pt", "2a", 0, 0, 0], ["Pb", "2c", "1/3", "2/3", 0.25]], "relaxed_in": "AM05", "starting_structure": "a calculated one from the Materials Project", "before_relaxation": {"space_group": "P6_3/mmc", "cell": {"a": 4.327, "c": 5.525}, "sites": [["Pt", "2a", 0, 0, 0], ["Pb", "2c", "1/3", "2/3", 0.25]]}}, "values": {"volume_Å3_per_atom": 21.89, "density_g_per_cm3": 15.26, "formation_energy_eV_per_atom": -0.184, "band_gap_eV": 0.0, "magnetic_order": "none"}, "notes_on_the_results": {"notes": ["Relaxed PtPb: space group P6_3/mmc, 4 atoms in the primitive cell, 21.89 Å³ per atom, 15.26 g/cm³", "Neighbours: Pt has 2 Pt at 2.73 Å and 6 Pb at 2.83 Å. Pb has 6 Pt at 2.83 Å. The shortest Pb–Pb distance is 3.69 Å.", "Formation energy: −0.184 eV per atom, from fcc Pt (space group Fm-3m) and fcc Pb (space group Fm-3m).", "Magnetism: no moments. No lower state came from starting with parallel or opposed spins.", "Band gap (AM05): none, so it is a metal. The density of states at the Fermi level, averaged over about 0.1 eV, is 0.50 per eV per atom."]}, "run_times": {"this_calculation": ["VASP, AM05 single point, 8 runs (light settings): from 23 s (4 atoms, 100 k-points, spin-polarised) to 2.2 min (8 atoms, 192 k-points, spin-polarised) on 16 vCPUs (AMD EPYC), summing to 9.6 min.", "The learned potential PET-OMat, finite-difference Hessian to precondition DFT's relaxation, 2 runs (4 atoms): 8 to 12 s each on 4 vCPUs.", "VASP, AM05 relaxation, 2 runs (4 atoms, 3 steps): 65 s (294 k-points) and 2.1 min (1,470 k-points) on 16 vCPUs (AMD EPYC).", "VASP, AM05 single point with band energies (4 atoms, 567 k-points, bands at 114 k-points): 38 s on 16 vCPUs (AMD EPYC).", "Together these used 3.6 vCPU-hours."]}}